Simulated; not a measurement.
{"formula": "Mn2CoPt8", "space_group": "C2/m", "property": "relaxed structure and formation energy", "method": {"name": "r²SCAN", "program": "our DFT code", "known_error": "On magnetic metals in our tests, it missed measured formation enthalpies by 0.08 eV per atom and volumes by 2% on average. Its competing phases and elements may have used any of our builds. Put on one zero, their energies agreed within 0.13 meV per atom in nine of ten, but about one magnetic run in fifty ended in another state."}, "notes": ["A learned potential took the relaxation's first steps, and DFT finished it. No distortion of lower symmetry was looked for, except any that an order of spins or orbitals brings, so the crystal may be unstable against one.", "The values with spin–orbit coupling rest on a further run, with no atom moved and the spins started along c. All the others leave it out. In our tests on six compounds, our DFT code and VASP differed by 0.01 eV per atom on average in the coupling's effect on the formation energy.", "The hull is built from a list of measured and predicted phases of these elements, in the same method. Most of those were relaxed by a learned potential and then loosely by DFT, which in a few left the potential's cell as it was.", "In our tests the cohesive energies of 22 transition metals missed by 0.4 eV per atom on average, and a compound carries its elements' errors in proportion.", "The states at the Fermi level are averaged over about 0.1 eV.", "A label such as Pt1 counts that element's sites, in the structure's order.", "The formation energy is relative to antiferromagnetic δ-Mn (lower in r²SCAN than its usual form), ferromagnetic fcc Co (lower in r²SCAN than its usual form) and fcc Pt.", "Our list of phases has no other structure of this formula, so none was compared.", "r²SCAN puts the magnetic metals Cr, Fe and Co too low in energy beside many of their compounds, so one that has been made can seem unstable, most of all where that element is among its competing phases. In our tests, the formation energies of CoSb, Co₂P, Zr₂Co, HfCo₂, FeGe, FeSi and Cr₃Si lay about 0.1 to 0.2 eV per atom above measured ones, but those of Pt's alloys with Cr or Fe (CrPt₃, FePt, FePt₃ and Fe₃Pt) lay about as far below.", "r²SCAN can give a metal moments that are too large, or that the real one lacks, and can choose the wrong order."], "caution": "Some of these results are doubtful; see the notes after them.", "values": {"formation_energy_eV_per_atom": -0.338, "energy_above_hull_meV_per_atom": 78, "cohesive_energy_eV_per_atom": 5.49, "band_gap_eV": 0.0, "states_at_fermi_level_per_eV_per_atom": 0.72, "unenhanced_sommerfeld_coefficient_mJ_per_K2_per_mol_of_atoms": 1.69, "density_g_per_cm3": 17.61, "volume_Å3_per_atom": 14.83, "magnetic_order": "ferrimagnetic", "kind_of_order_is_decided_in_this_method": false, "net_moment_μB_per_formula_unit": 3.11, "formation_energy_with_spin_orbit_eV_per_atom": -0.32, "band_gap_with_spin_orbit_eV": 0.0, "states_at_fermi_level_with_spin_orbit_per_eV_per_atom": 0.71, "dimensions_of_bonding": 3, "is_polar": false, "nearest_neighbours_Å": {"Mn–Pt": 2.69, "Co–Pt": 2.7, "Pt–Pt": 2.71}, "neighbours": {"Mn": "10 Pt at 2.69 to 2.77 Å and 2 Mn at 2.83 Å [cuboctahedron]", "Co": "12 Pt at 2.70 to 2.79 Å [cuboctahedron]", "Pt1": "8 Pt at 2.71 to 2.87 Å, 3 Mn at 2.73 Å and 1 Co at 2.73 Å [cuboctahedron]", "Pt2": "3 Mn (1 at 2.69 and 2 at 2.77 Å), 1 Co at 2.70 Å and 8 Pt at 2.74 to 2.80 Å [cuboctahedron]", "Pt3": "7 Pt at 2.71 to 2.79 Å, 3 Mn at 2.73 Å and 2 Co at 2.79 Å [cuboctahedron]", "Pt4": "1 Mn at 2.70 Å, 9 Pt at 2.74 to 2.80 Å and 2 Co at 2.77 Å [cuboctahedron]"}, "shortest_distances_of_other_pairs_Å": {"Mn–Co": 3.88, "Co–Co": 3.92}, "lowest_mixture_of_other_formulas": [{"formula": "MnPt3", "space_group": "Pm-3m", "share_of_atoms": 0.727, "formation_energy_eV_per_atom": -0.515, "structure_is_from": "the Materials Project"}, {"formula": "CoPt2", "space_group": "I4/mmm", "share_of_atoms": 0.273, "formation_energy_eV_per_atom": -0.152, "structure_is_from": "Alexandria"}], "energy_above_that_mixture_meV_per_atom": 78}, "structure": {"cell": {"a": 13.999, "b": 3.924, "c": 6.165, "beta": 105.59}, "sites": [["Mn", "4i", 0.2744, 0, 0.3578], ["Co", "2a", 0, 0, 0], ["Pt", "4i", 0.0944, 0, 0.4495], ["Pt", "4i", 0.1793, 0, 0.9154], ["Pt", "4i", 0.3612, 0, 0.8111], ["Pt", "4i", 0.4537, 0, 0.2728]], "relaxed_in": "r²SCAN", "before_relaxation": {"source": "a calculated one from the Alexandria database", "space_group": "C2/m", "cell": {"a": 14.055, "b": 3.936, "c": 6.216, "beta": 106.06}, "sites": [["Mn", "4i", 0.2757, 0, 0.3551], ["Co", "2a", 0, 0, 0], ["Pt", "4i", 0.0961, 0, 0.4494], ["Pt", "4i", 0.1795, 0, 0.9143], ["Pt", "4i", 0.3618, 0, 0.8119], ["Pt", "4i", 0.4541, 0, 0.271]]}}, "notes_on_the_results": {"notes": ["The magnetic order is undecided, since most of the net moment is that of Co spins, alone or in chains or layers, on which the other spins' couplings largely cancel, and no order was obtained that differs only in that these alternate.", "In its magnetic order, a distortion shifts atoms by up to 0.01 Å, which is averaged out in the structure that is given."]}, "run_times": {"relaxation_and_ground_state": ["The learned potential PET-OMat, first guess at the structure, which DFT may not use (11 atoms): 8 s on 4 vCPUs (AMD EPYC).", "Our DFT code, r²SCAN single point (11 atoms, 72 k-points, spin-polarised): 17 s on 4 vCPUs (AMD EPYC).", "Our DFT code, r²SCAN single point, 21 runs (spin-polarised): from 10 s (11 atoms, 288 k-points, light settings) to 2.4 min (22 atoms, 168 k-points, light settings) on 16 vCPUs, summing to 15 min.", "Our DFT code, r²SCAN relaxation, 4 runs (spin-polarised): from 17 s (11 atoms, 240 k-points, 5 steps) to 78 s (22 atoms, 120 k-points, 5 steps) on 16 vCPUs, summing to 3.1 min.", "Our DFT code, r²SCAN single point with band energies (11 atoms, 588 k-points, bands at 404 k-points, spin-polarised): 2.6 min on 16 vCPUs (Intel Xeon).", "Our DFT code, r²SCAN single point with density of states (11 atoms, 135 k-points, 1,080-point k-mesh for the density of states, spin-polarised): 65 s on 16 vCPUs (Intel Xeon).", "Our DFT code, r²SCAN+SOC single point with density of states (11 atoms, 135 k-points, 1,080-point k-mesh for the density of states): 5.2 min on 16 vCPUs (Intel Xeon).", "Together these used 7.1 vCPU-hours."]}}